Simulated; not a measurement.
{"title": "Selective deposition: HfI₄ [hafnium tetraiodide] on a layer of the inhibitor hexyne [3-hexyne] on bare W(110)", "layer": {"each_molecule_binds_by": "hexyne → C₆H₉* + ½ H₂", "molecules_in_the_full_cell": 5, "molecules_per_nm2": 3.4, "note": "The layer is taken as given here, whether or not it would form and last at a process's temperature."}, "notation": "A star marks what is bound to the surface, and an inhibitor's group is written as its formula in square brackets.", "series": [{"series": "Selective deposition: HfI₄ [hafnium tetraiodide] on a layer of hexyne [3-hexyne] on each surface", "what_changes": "the surface"}, {"series": "Selective deposition: each precursor on a layer of hexyne [3-hexyne] on bare W(110)", "what_changes": "the precursor"}, {"series": "Selective deposition: HfI₄ [hafnium tetraiodide] on a layer of each inhibitor on bare W(110)", "what_changes": "the inhibitor"}], "method": {"slab": "The slab was cut from the bulk crystal, with 4 atomic layers. The lowest 2 are held at the bulk's places. Its pattern was then repeated in a wider cell. Learned potentials proposed the layer's packing. For this record DFT relaxed all but the 42 held atoms of the slab's 159 (W₈₄C₃₀H₄₅), in a periodic cell of 12.94 by 12.94 Å at 118° (1.48 nm²) that is 30 Å high. Those atoms and that height are the full layer's.", "dft": "Plane-wave PAW DFT, with a cutoff of 510 eV (around which the plane waves fade out), a 2×2 mesh of k-points shifted from Γ by 0.5 and 0.5 of a step, Gaussian smearing of 0.2 eV and a dipole correction. Each gas is one molecule in a box, at the same cutoff. Structures were converged on r²SCAN+rVV10's own forces, to 0.05 eV/Å, or at worst 0.1, unless a doubt says otherwise, by our optimiser, in which a learned potential only chooses the next point. Each energy is then a single point with a search for lower electronic states, magnetic ones included. The values in optB88-vdW and rev-vdW-DF2 are such single points on r²SCAN+rVV10's structures, and not those methods' own minima or saddles.", "search": "The structures were proposed by the potential PET-MAD (PET-MAD-S 1.6, learned from r²SCAN without spin), with D3(BJ) added. For binding, the whole precursor was dropped on the layer from up to 32 starts, and the lowest were briefly annealed with the layer. A reaction's own start counts as bound too, unless the potential's way in to it has a hump that would hinder it. A lower start behind such a hump is noted, or listed as a reaction if it binds by over 1.8 eV. Each search's energies count from the lowest, in DFT, of a few forms of the layer alone, among them any lower one that it had itself made. These reactions were searched, unless a note says otherwise: the sort that is fastest on the clean face and up to two others, at the roomiest places that the layer leaves, and the likeliest of a few sorts of attack on the inhibitor. For each, the precursor was lowered into the layer from up to 32 starts, held with its bonds half made, and annealed. The lowest structures were climbed to saddles, or scanned along those bonds. Where the top was low, the precursor was also drawn back out by stages, to look for a higher point on its way in. DFT then converged the best path's top and its products, but didn't follow the path between them. A saddle has a negative curvature in DFT along the reacting bonds, and may have soft unstable motions besides. Where none was reached, the top is a structure that springs held, without the springs' energy, which can lie above or below the true saddle. Where the way in has a top too, the values are for the one whose free energy at 500 K is estimated to be higher, and each rate takes whichever is higher by its own method and temperature. A second learned potential also annealed some of the best structures, and its structure is used where DFT found that clearly lower. A lower pose or path, or another reaction altogether, may exist.", "states": "All of these are r²SCAN+rVV10's, unless a key names another method. An atom's number is its place in the cell, and a bonded neighbour is any atom within about 1.3 times the sum of the covalent radii, which at a saddle can be a mere contact. Energies count from the surface before the step, with any arriving gas far away. The dipole is the whole cell's, and is positive where its positive end is on top. The room above a site is the mean distance to the inhibitors' nearest heavy atom from points 1.5, 3 and 4.5 Å above it, each counted up to 6 Å. Positions are those of the precursor and the atoms that hold it, with the vacuum along +z.", "rates": "Rates are by transition-state theory, from each named method's energies on r²SCAN+rVV10's structures, with a value for each temperature. The spread is the range of the methods' logarithms. rev-vdW-DF2 and optB88-vdW are close kin, so their agreement shows little. Gases are ideal, with their translation, rigid rotation, symmetry number and spin. Vibrations from the clean face are r²SCAN+rVV10's harmonic ones for the same sort of state without the inhibitor, so they leave out any entropy that crowding takes. Estimated vibrations come from a rule of ours, which turns a gas's rigid motions into soft vibrations and is fitted to calculated ones, so their prefactors are only typical ones. On 919 calculated states, most of them outside that fit, it misses the free energy's thermal part by 12% on average (about 13-fold in a rate at 280 °C), and by far more with bulky ligands, so it's shifted to match a like calculated state where there is one. Every site is taken to cover 0.2 nm², to match the calculated one, to ignore its neighbours and to trap each molecule that strikes it while it's empty. Desorption follows from that by detailed balance. “At once” marks a constant over kT/h, about 10¹³ s⁻¹, where this theory fails and no spread is given. A reaction's rate is how fast an unreacted site is converted for good, if that were its only reaction. A product can fall back until its by-product leaves, or until a further step uses it up, which is assumed to take a second. Only the time that a site spends unreacted is counted, so a rate can exceed that step's. The rate includes the wait for a molecule, so it can't exceed the collisions, and methods that all reach that limit may still differ on the barrier. Tunnelling, other conformers and a weakly bound molecule's free gliding are left out, so the spread isn't the whole error. These are single steps on an ideal face, and not rates of growth."}, "known_errors": ["This method's transition states missed our check against measurements: r²SCAN+rVV10 put 18 of 19, mostly of small molecules on silicon and metals, lower against the gas than experiments do, and was off by 0.38 eV on average (76% of their mean size, or 3.7 decades in a rate at 250 °C), and rev-vdW-DF2 by 0.30 eV (59%). A second check judged r²SCAN+rVV10's mean errors by pass marks that we fixed beforehand. Its measurements are mostly of small molecules, and its desorptions mostly of weakly bound ones, near 200 K. The 55 free-energy barriers to desorption from metals were 22% off, mostly too high, which passes, but is no better than guessing one value for all (rev-vdW-DF2 was 30% off, mostly too low, and misses). Without Au and Ag r²SCAN+rVV10's error is 32%, which would miss. The 31 on bare oxides and graphite were 18% off, which passes (rev-vdW-DF2 was 29% off, and misses). The 20 prefactors of desorption were 1.5 decades off, mostly too high, which only just passes, but is no better than guessing one value for all. The 16 free-energy barriers to a first reaction on metals were 26% off, mostly too low, which misses (rev-vdW-DF2 was 26% off, mostly too low, and misses). The 14 free-energy barriers to a layer's decomposition on metals were 51% off, mostly too high, which misses, and is no better than guessing one value for all (rev-vdW-DF2 was 50% off, and misses). The worst was four times too high, in a perfect layer that left its fragments no free site, and 3 more layers gave no value. The 10 chances that a precursor reacts at a collision were 4.2 decades off, too high in 8, which misses, and is no better than guessing one value for all (rev-vdW-DF2 was 4.0 decades off, too high in 8, and misses). About half of those references are our estimates from the dose that saturates a face, whereas the calculation is for its best site. The 12 chances that H₂ or CH₄ reacts at a collision with a metal were 1.6 decades off, too high in 12, which passes (rev-vdW-DF2 was 1.0 decades off, too high in 10, and passes). The 43 full layers' densities were 27% off, which misses. On metals the outcome was right for 42 of 43 molecules that react on heating, and 18 of 27 that leave whole, which misses. Another 5 of its slowest cases hadn't ended. No rate was checked for a precursor of Mo, Ru or Hf, on a native oxide, or for any precursor on a layer.", "The layer is one packing in a small periodic cell, on an ideal slab, and a missing molecule repeats in every cell. A real layer has a range of gaps, and boundaries and dirt, and can spread aside to make room. A co-reactant can also change it, as by hydrolysing a silane's remaining ligands. So these numbers don't say whether a real film grows. No barrier in a layer has been checked against a measurement.", "Forty cases on layers were searched again, from another seed and with twice the effort. In r²SCAN+rVV10, 76 bound states moved by 0.06 eV on average (5% of the binding), and three were lower by 0.2 to 0.9 eV. 126 reactions' tops moved by 0.15 eV (13% of their mean distance from the gas's level): 12 were lower by 0.2 to 1.3 eV, and 14 higher by 0.2 to 1.0. So the fastest rate at 250 °C moved over a hundredfold on 17 of 75 faces. Both searches share their potentials and their rules for sites, and can miss the same path.", "Outside the rates, energies are electronic ones, extrapolated to no smearing, with no zero-point, thermal or entropy terms and no spin–orbit coupling. They hold for this slab and coverage, and the slab's size wasn't varied for this case.", "These are calculated steps on ideal slabs, and no forecast of whether or where a film grows, even where the methods agree. A rule that we built on such steps called 22 of 50 published cases of selective deposition rightly (44%), where always saying “no selectivity” gets 25."], "on_the_full_layer": {"the_layer_alone": {"room_above_the_roomiest_site_Å": 2.6, "work_function_eV": 3.53, "dipole_e_Å": 1.24}, "binding": {"value": {"quantity": "adsorption energy of the whole precursor, which is negative where it binds", "eV": {"r²SCAN+rVV10": -0.6, "optB88-vdW": -0.73, "rev-vdW-DF2": -0.52}, "agreement": "The slab's 3 methods with dispersion agree on the sign, and span 0.21 eV, or 35% of r²SCAN+rVV10's value."}, "held_by": "no bond or hydrogen bond, going by distances", "shortest_distances_Å": {"its I to an inhibitor's H": 3.15}, "height_of_its_Hf_above_the_undisturbed_layer's_highest_heavy_atom_Å": 3.2, "bader_charge_of_the_bound_molecule_e": 0.03}, "reactions": [{"sort": "scission of its Hf–I bond", "equation": "HfI₄ → HfI₃* + I*", "outcome": "Its products didn't keep their bonds as DFT relaxed them."}], "not_searched": ["No attack on the inhibitor was searched, since none of the usual sorts suits it and this precursor."], "rates": {"celsius": [150, 250, 350], "gas_pressure_Pa": 10, "log10_collisions_with_a_site_per_second": [4.0, 3.9, 3.9], "the_whole_molecule": {"vibrations": "estimated", "entropy_of_adsorption_J_per_mol_K_at_250_C_and_1_bar": -193, "desorption": {"log10_rate_constant_per_second": {"r²SCAN+rVV10": [11.9, "at once", "at once"], "rev-vdW-DF2": [12.9, "at once", "at once"], "optB88-vdW": [10.4, 11.8, 12.8], "spread": [2.5, null, null]}}, "log10_share_of_sites_taken_if_it_did_not_react": {"r²SCAN+rVV10": [-8.0, -9.1, -9.9], "rev-vdW-DF2": [-8.9, -9.9, -10.6], "optB88-vdW": [-6.4, -7.9, -8.8], "spread": [2.5, 2.0, 1.8]}}}, "notes_on_the_results": {"doubts": ["No reaction with lasting products was found, which doesn't show that there is none."]}}, "on_the_layer_with_one_molecule_missing": {"the_layer_alone": {"room_above_the_roomiest_site_Å": 3.5, "work_function_eV": 3.66, "dipole_e_Å": 1.14}, "binding": {"value": {"quantity": "adsorption energy of the whole precursor, which is negative where it binds", "eV": {"r²SCAN+rVV10": -0.88, "optB88-vdW": -0.96, "rev-vdW-DF2": -0.74}, "agreement": "The slab's 3 methods with dispersion agree on the sign, and span 0.22 eV, or 25% of r²SCAN+rVV10's value."}, "held_by": "bonding of its I to the face's W", "shortest_distances_Å": {"its I to the face's W": 3.07}, "height_of_its_Hf_above_the_undisturbed_layer's_highest_heavy_atom_Å": 1.3, "bader_charge_of_the_bound_molecule_e": -0.1}, "reactions": [{"sort": "scission of its Hf–I bond", "equation": "HfI₄ → HfI₃* + I*", "outcome": "DFT converged a saddle. On the way in between the inhibitors, the potential found no hump that lay above both its own top of the reaction and a level 1.1 eV under the gas. That top lies below the bound precursor, so no barrier from there was found.", "doubts": ["Some of these results are doubtful; see the notes after them."], "values": [{"quantity": "energy of the saddle, from the layer and the gas apart", "eV": {"r²SCAN+rVV10": -2.41, "optB88-vdW": -1.75, "rev-vdW-DF2": -1.98}, "agreement": "The slab's 3 methods with dispersion agree on the sign, and span 0.66 eV, or 27% of r²SCAN+rVV10's value."}, {"quantity": "that top less the same reaction's on the clean face, each from its own reactants apart, in its own cell and at its own best site, which needn't be the same one", "eV": {"r²SCAN+rVV10": 2.78, "optB88-vdW": 2.72, "rev-vdW-DF2": 2.72}, "agreement": "The slab's 3 methods with dispersion agree on the sign, and span 0.06 eV, or 2% of r²SCAN+rVV10's value."}, {"quantity": "reaction energy with all the products on the surface, from the layer and the gas apart", "eV": {"r²SCAN+rVV10": -2.56, "optB88-vdW": -1.94, "rev-vdW-DF2": -2.15}, "agreement": "The slab's 3 methods with dispersion agree on the sign, and span 0.62 eV, or 24% of r²SCAN+rVV10's value."}], "states": [{"state": "the reaction's top", "energy_eV": -2.41, "lengths_Å": {"Hf145–I146": 4.28, "Hf145–W78": 3.85, "I146–W74": 2.89}, "height_of_its_Hf_above_the_undisturbed_layer's_highest_heavy_atom_Å": -1.6, "bonded_neighbours_Å": {"W74": "C88 2.25, 10 W at 2.67 to 3.25, I146 2.89", "W78": "10 W at 2.63 to 3.22, I146 2.76", "Hf145": "C131 2.22, C132 2.51, W66 2.82, W82 2.93, W65 3.51, I148 2.83, I147 2.92, I149 3.10", "I146": "W78 2.76, W79 2.79, W74 2.89"}, "bader_charges_e": {"W74": 0.39, "W78": 0.11, "Hf145": 1.77, "I146": -0.35}, "work_function_eV": 4.03, "dipole_e_Å": 0.84}, {"state": "the products on the surface", "energy_eV": -2.56, "lengths_Å": {"Hf145–I146": 3.44, "Hf145–W78": 3.14, "I146–W74": 2.89}, "height_of_its_Hf_above_the_undisturbed_layer's_highest_heavy_atom_Å": -1.8, "bonded_neighbours_Å": {"W74": "C88 2.26, 10 W at 2.66 to 3.28, I146 2.89", "W78": "10 W at 2.67 to 3.17, I146 2.74, Hf145 3.14", "Hf145": "C132 2.47, C131 2.51, W82 2.78, W66 2.90, W78 3.14, I147 2.81, I148 2.85, I149 3.20, I146 3.44", "I146": "W78 2.74, W79 2.85, W74 2.89, Hf145 3.44"}, "bader_charges_e": {"W74": 0.38, "W78": 0.01, "Hf145": 1.71, "I146": -0.38}, "work_function_eV": 4.1, "dipole_e_Å": 0.77}], "positions_Å": {"the reaction's top": "W66 12.29 8.20 12.66; W67 12.20 10.97 12.61; W74 7.32 5.95 12.78; W77 10.05 4.35 12.69; W78 9.85 7.07 12.56; W79 7.11 8.75 12.71; W82 12.56 5.44 12.74; W83 9.67 9.85 12.61; Hf145 12.66 7.03 15.20; I146 8.44 7.61 14.87; I147 10.68 4.90 15.42; I148 12.27 7.33 17.98; I149 11.33 9.82 14.98"}, "notes_on_the_results": {"doubts": ["Its saddle wasn't followed down to the reactants and the products."]}}], "not_searched": ["No further reaction was searched, since in the learned potential the precursor reacts freely with the face itself."], "rates": {"celsius": [150, 250, 350], "gas_pressure_Pa": 10, "log10_collisions_with_a_site_per_second": [4.0, 3.9, 3.9], "the_whole_molecule": {"vibrations": "estimated", "entropy_of_adsorption_J_per_mol_K_at_250_C_and_1_bar": -212, "desorption": {"log10_prefactor_per_second_at_250_C": 18.8, "arrhenius_activation_energy_eV_at_250_C": {"r²SCAN+rVV10": 0.81, "rev-vdW-DF2": 0.67, "optB88-vdW": 0.89}, "log10_rate_constant_per_second": {"r²SCAN+rVV10": [9.1, 11.0, 12.2], "rev-vdW-DF2": [10.8, 12.3, "at once"], "optB88-vdW": [8.2, 10.2, 11.6], "spread": [2.6, 2.1, null]}}, "log10_share_of_sites_taken_if_it_did_not_react": {"r²SCAN+rVV10": [-5.1, -7.0, -8.3], "rev-vdW-DF2": [-6.8, -8.4, -9.4], "optB88-vdW": [-4.2, -6.3, -7.7], "spread": [2.6, 2.1, 1.7]}}, "reactions": [{"equation": "HfI₄ → HfI₃* + I*", "vibrations": "from the clean face and estimated", "over_its_transition_state_from_the_bound_molecule": {"log10_rate_constant_per_second": {"r²SCAN+rVV10": ["at once", "at once", "at once"], "rev-vdW-DF2": ["at once", "at once", "at once"], "optB88-vdW": ["at once", "at once", "at once"]}}, "log10_reverse_rate_constant_per_second": {"r²SCAN+rVV10": [10.5, 10.8, 11.1], "rev-vdW-DF2": [10.3, 10.7, 10.9], "optB88-vdW": [10.0, 10.5, 10.8], "spread": [0.5, 0.3, 0.3]}, "log10_chance_that_a_colliding_molecule_reacts_before_it_leaves": {"r²SCAN+rVV10": [0.0, 0.0, 0.0], "rev-vdW-DF2": [0.0, 0.0, -1.5], "optB88-vdW": [0.0, -0.5, -3.2], "spread": [0.0, 0.5, 3.2]}, "log10_rate_per_site_per_second": {"r²SCAN+rVV10": [4.0, 3.9, 3.9], "rev-vdW-DF2": [4.0, 3.9, 2.4], "optB88-vdW": [4.0, 3.4, 0.7], "spread": [0.0, 0.5, 3.2]}}]}}, "run_times": ["annealing of the layer with the learned potential PET-MAD and D3(BJ), 2 runs (144 to 159 atoms): 554 to 580 s each on 16 vCPUs (AMD EPYC).", "search for the precursor's poses on the layer with the learned potential PET-MAD and D3(BJ), 2 runs (149 to 164 atoms): 588 to 603 s each on 16 vCPUs (AMD EPYC).", "search for the precursor's reaction in the layer with the learned potential PET-MAD and D3(BJ), 2 runs (149 to 164 atoms): 3,126 to 3,232 s each on 16 vCPUs (AMD EPYC).", "r²SCAN+rVV10 relaxation of a molecule in the DFT code, with the learned potential PET-MAD choosing the steps (5 atoms): 16 s on 8 vCPUs (AMD EPYC).", "r²SCAN+rVV10 single point of a molecule in the DFT code, with a search for lower electronic states (5 atoms): 25 s on 8 vCPUs (AMD EPYC).", "r²SCAN+rVV10 relaxation, with the learned potential PET-MAD choosing the steps, 10 runs (144 to 164 atoms): 75 to 918 s each on 16 vCPUs (AMD EPYC, Intel Xeon).", "anneals by molecular dynamics, and relaxations with a learned potential, and not DFT, 4 runs (149 to 164 atoms): 153 to 172 s each on one shared H100.", "r²SCAN+rVV10 single point, with a search for lower electronic states, 6 runs (144 to 164 atoms): 943 to 4,160 s each on 16 vCPUs (AMD EPYC, Intel Xeon).", "rev-vdW-DF2 single point, with a search for lower electronic states, 6 runs (144 to 164 atoms): 534 to 2,233 s each on 16 vCPUs (AMD EPYC, Intel Xeon).", "optB88-vdW single point, with a search for lower electronic states, 6 runs (144 to 164 atoms): 429 to 883 s each on 16 vCPUs (AMD EPYC, Intel Xeon).", "rev-vdW-DF2 single point of a molecule in the DFT code, with a search for lower electronic states (5 atoms): 19 s on 8 vCPUs (AMD EPYC).", "optB88-vdW single point of a molecule in the DFT code, with a search for lower electronic states (5 atoms): 19 s on 8 vCPUs (AMD EPYC).", "r²SCAN+rVV10 search for a saddle in the DFT code, with the learned potential PET-MAD choosing the steps (149 atoms): 2,924 s on 16 vCPUs (Intel Xeon)."]}